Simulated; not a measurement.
{"step": "CH3NC(CH2)NCH3* → CH3NC(CH2)NCH2* + H*", "face": "NiSi₂(111)", "about": "Part of a network of reactions for the thermal atomic layer deposition of NiSi2 on itself. The slab was cut from the crystal at rev-vdW-DF2's lattice (a = 5.437 Å), and is 10.9 Å thick, with its lowest 50% of atoms held and Si outermost. In rev-vdW-DF2 it had the lowest surface energy of 18 endings of 9 low-index faces that aren't polar, each in its smallest cell, at chemical potentials midway between those of the film's equilibria with its two neighbouring solids. In rev-vdW-DF2's tests of this slab with Cl, CO and an adatom, a finer k-mesh than the energies' moved an energy of adsorption by up to 0.02 eV (2.5%), a wider cell (where the site was the same) by 0.009 eV (1.1%), and more held layers by 0.01 eV (1.2%), where the percentages are of those energies' mean size.", "method": "Plane-wave PAW DFT in our DFT code. rev-vdW-DF2 made the structures and vibrations, from starts that learned potentials proposed, and r²SCAN+rVV10, optB88-vdW and RPBE are single points on those structures. optB88-vdW is close kin to rev-vdW-DF2, so their agreement shows little, and RPBE has no dispersion, so it binds large fragments too weakly. A star marks what is adsorbed. Each fragment is alone in its cell on a clean face, where a film that grows is crowded and rough. Energies are electronic, with no zero-point energy unless they say so. The slab is Ni36Si72, with its lowest 54 atoms held, in a cell of 1.15 nm² by 27.5 Å, with a dipole correction. Its k-mesh is 2×2 shifted for structures and 3×3 shifted for energies, which are extrapolated from a Gaussian smearing of 0.2 eV. Each energy had a search for lower electronic states. rev-vdW-DF2's also tested for a magnet, and the other methods have spin only where it found one. Wavenumbers are with the slab held still, so by the reduced mass the stretch of a bond to one of its atoms is too low, by up to about half where that atom is much the lighter. Reactants and products are each at their lowest found, and apart, from runs that aren't among those timed here. Atoms count as bonded within 1.22 times the sum of their covalent radii plus 0.1 Å, and hollows of different stacking aren't told apart.", "search": "The learned potential PET-MAD began 18 scans and 40 guesses with the bonds half made, and refined the lowest, which it also tried at 24 other places. Another learned potential climbed from 32 copies of the lowest tops. DFT tried 3 of the lowest paths, and a lower one may exist. Moves between sites and conformers are taken to be faster than the step. One calculator jumped between all these structures, which is the likely cause of any warning on its trajectory's energy.", "known_errors": ["Against 15 barriers of small molecules on Ru, Rh, Ir and NiAl, derived from measurements (three are those of functionals that match molecular beams, one of them RPBE), the mean absolute error was 0.41 eV (46% of the mean size) in rev-vdW-DF2, 0.50 (55%) in r²SCAN+rVV10, 0.35 (39%) in optB88-vdW and 0.16 (18%) in RPBE. On average rev-vdW-DF2 put the 7 from the gas 0.56 eV (77%) too low, the 5 splittings on the surface 0.29 eV (31%) too low and the 3 recombinations 0.28 eV (22%) too high. In rev-vdW-DF2, 29 differences between them of over 0.2 eV (0.87 on average) were 58% off, and 86% had the right sign. So rev-vdW-DF2 missed our pass mark (0.2 eV and 25%, with differences under 50% off and 85% right in sign). RPBE met it. Trends between faces are barely tested. No measured case had a halogen, a precursor or a large ligand, or was on Mo or a silicide.", "A random 162 steps were searched again on PET-MAD alone, about three times as hard and from another seed. In rev-vdW-DF2 its top was over 0.1 eV lower (about 14% of a typical barrier) in 24, and that much higher in 11. Only 10 of the lower ones were converged saddles that lead to the products, and those were at most 0.5 eV lower.", "As a test of the program alone, VASP made r²SCAN+rVV10 single points on the same structures for 1099 steps of smaller fragments without spin. Its barriers differed from our DFT code's by a mean 0.004 eV (0.6% of their mean size), and by at most 0.03."], "outcome": "The top is a saddle that was converged on DFT's forces, with a negative curvature along its mode. DFT relaxations from its two sides gave the structures before and after it. Those could stop at 0.05 eV/Å, so either may be a shelf and no true minimum.", "top_above_the_reactants_eV": {"rev-vdW-DF2": 1.15, "r²SCAN+rVV10": 1.2, "optB88-vdW": 1.12, "RPBE": 1.16, "range": "0.08 eV, 7% of their mean size (0.08 eV without RPBE)"}, "reaction_energy_eV": {"rev-vdW-DF2": 0.35, "r²SCAN+rVV10": 0.18, "optB88-vdW": 0.32, "RPBE": 0.36, "range": "0.18 eV, 60% of their mean size (0.17 eV without RPBE)", "signs": "agree"}, "rates": {"about": "By transition-state theory, at kT/h over the highest in free energy of the top and the two sides, with no tunnelling, diffusion or count of equivalent paths. Where two fragments meet, a constant is per site, and is to be multiplied by both coverages. The adsorbate's atoms vibrate harmonically on a rigid slab, with imaginary modes and those under 50 cm⁻¹ raised to that, which understates the entropy of what is loosely bound.", "°C": [200, 300, 400], "forward": {"rev-vdW-DF2_zero_point_change_to_the_top_eV": -0.15, "rev-vdW-DF2_prefactor_over_the_top_at_300_°C_per_s": "8.3e+12", "log10_rate_constant_per_s": {"rev-vdW-DF2": [2.2, 4.1, 5.5], "r²SCAN+rVV10": [1.6, 3.6, 5.1], "optB88-vdW": [2.5, 4.4, 5.7], "RPBE": [2.0, 4.0, 5.4], "range": [0.9, 0.8, 0.6], "range_without_RPBE": [0.9, 0.8, 0.6]}}, "backward": {"rev-vdW-DF2_zero_point_change_to_the_top_eV": -0.04, "rev-vdW-DF2_prefactor_over_the_top_at_300_°C_per_s": "2.1e+13", "log10_rate_constant_per_s": {"rev-vdW-DF2": [5.1, 6.6, 7.6], "r²SCAN+rVV10": [2.7, 4.6, 6.0], "optB88-vdW": [5.1, 6.6, 7.7], "RPBE": [5.1, 6.6, 7.7], "range": [2.4, 2.0, 1.7], "range_without_RPBE": [2.4, 2.0, 1.7]}}}, "in_rev-vdW-DF2": {"apart": {"CH3NC(CH2)NCH3*": "C to 1 Si; N to 1 Si (×2)", "CH3NC(CH2)NCH2*": "C to 1 Si (×2); N to 1 Si", "H*": "H to 1 Si"}, "along_the_path": {"before": {"eV_against_the_top_on_the_structures_mesh": -1.13, "parting_C11–H13_Å": 1.1, "bonded": "C to 1 Si; N to 1 Si (×2)"}, "top": {"eV_against_the_top_on_the_structures_mesh": 0.0, "parting_C11–H13_Å": 1.94, "bonded": "N to 1 Si (×2); H to 1 Si"}, "after": {"eV_against_the_top_on_the_structures_mesh": -0.01, "parting_C11–H13_Å": 2.32, "bonded": "N to 1 Si (×2); H to 1 Si"}}, "at_the_top": {"bonds_to_the_slab_Å": {"N5–Si(s)": [1.81], "N10–Si(s)": [1.88], "H13–Si(s)": [1.57]}, "own_bonds_Å": {"C1–C4": 1.35, "C4–N5": 1.4, "N5–C6": 1.47, "C4–N10": 1.46, "N10–C11": 1.32}, "bader_charge_e": -1.57, "bader_charges_e": {"C1": -0.04, "C4": 0.62, "N5": -1.36, "C6": 0.31, "N10": -1.39, "C11": 0.52}, "work_function_eV": {"clean": 4.74, "with_it": 3.93}, "largest_move_of_a_slab_atom_Å": 0.24, "wavenumbers_cm-1": "238i 74 86 131 188 224 249 272 298 343 378 392 538 584 593 688 691 738 799 828 888 923 1046 1094 1153 1174 1214 1318 1366 1403 1421 1455 1459 1574 1619 2891 2965 3007 3023 3083 3144 3174", "structure_Å": "C1 0.00 0.00 2.81; H2 0.76 -0.69 3.17; H3 -1.04 -0.20 3.07; C4 0.33 1.10 2.11; N5 1.62 1.51 1.78; C6 2.69 0.97 2.63; H7 2.85 -0.11 2.48; H8 3.63 1.49 2.39; H9 2.44 1.15 3.69; N10 -0.77 1.97 1.67; C11 -0.99 3.06 2.39; H12 -1.90 3.63 2.20; H13 -0.02 4.49 1.49; H14 -0.38 3.25 3.28; Si(s) 2.05 1.67 0.03; Si(s) -1.59 1.64 0.02; Si(s) 0.21 4.89 0.00"}}, "run_times": ["a search for a fragment's poses with the learned potential PET-MAD (122 atoms): 1,822 s on 16 vCPUs (Intel Xeon).", "a search for a step's saddles with the learned potential PET-MAD (122 atoms): 3,725 s on 16 vCPUs (Intel Xeon).", "rev-vdW-DF2 search for a saddle and its ends in our DFT code, with the learned potential PET-MAD choosing the steps (122 atoms): 1,179 s on 16 vCPUs (AMD EPYC).", "rev-vdW-DF2 relaxation of a slab in our DFT code (108 atoms): 33 s on 16 vCPUs (AMD EPYC).", "rev-vdW-DF2 single point on a slab in our DFT code, with a search for lower electronic states, 3 runs (108 to 122 atoms): 26 to 365 s each on 16 vCPUs (AMD EPYC).", "r²SCAN+rVV10 single point on a slab in our DFT code, with a search for lower electronic states, 2 runs (108 to 122 atoms): 128 to 182 s each on 16 vCPUs (AMD EPYC).", "optB88-vdW single point on a slab in our DFT code, with a search for lower electronic states, 2 runs (108 to 122 atoms): 47 to 95 s each on 16 vCPUs (AMD EPYC, Intel Xeon).", "RPBE single point on a slab in our DFT code, with a search for lower electronic states, 2 runs (108 to 122 atoms): 45 to 47 s each on 16 vCPUs (AMD EPYC).", "searches for saddles and their ends with a learned potential, and not DFT (122 atoms): 17 s on one shared H100.", "rev-vdW-DF2 force constants of an adsorbate by finite differences in our DFT code, 3 runs (122 atoms): 1,048 to 1,951 s each on 16 vCPUs (Intel Xeon)."]}